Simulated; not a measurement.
{"formula": "KFe(SO4)F", "space_group": "C2/c", "property": "electric field gradients and quadrupole couplings", "method": {"name": "r²SCAN+U (U = 2.5 eV on Fe)", "program": "dft", "known_error": "In our tests on 74 crystals, none a known magnet or with a U, 83 quadrupole couplings lay typically 10% from the measured ones, but small ones can be far off, and in four salts with nearly degenerate d orbitals Fe's Mössbauer splittings were mostly 1.6 to 3 times too large."}, "notes": ["The gradients are for atoms at rest. Vzz is the tensor's principal value of largest size. A coupling is the size of eQVzz/h, for the isotope's tabulated quadrupole moment Q (Stone, IAEA, INDC(NDS)-0833, 2021). A site's number counts its element's sites in the structure's order.", "The gradients are those of the magnetic state, whose order, uneven filling of the orbitals or slight distortion can give a site a gradient or an asymmetry that the structure's symmetry forbids. Where it makes a site's atoms differ, the largest is given. An NQR line leaves out the hyperfine field of that order, which would split it.", "The remaining notes are on the crystal's structure and ground state.", "In our tests on oxides, the gap in r²SCAN with a U missed measured ones by 0.5 eV on average, and was about as often too wide as too narrow.", "r²SCAN+U can choose the wrong magnetic order, or give one to a crystal that really has none."], "caution": "Some of these results are doubtful; see the notes after them.", "structure": {"cell": {"a": 13.841, "b": 8.562, "c": 14.955, "beta": 91.49}, "sites": [["K", "8f", 0.1262, 0.1159, 0.4178], ["K", "8f", 0.1298, 0.3682, 0.9486], ["Fe", "4e", 0, 0.4226, 0.25], ["Fe", "4e", 0, 0.8282, 0.25], ["Fe", "8f", 0.2488, 0.3781, 0.2475], ["S", "8f", 0.1087, 0.1214, 0.1432], ["S", "8f", 0.1354, 0.3669, 0.6143], ["O", "8f", 0.0436, 0.0152, 0.6538], ["O", "8f", 0.0486, 0.2637, 0.1498], ["O", "8f", 0.055, 0.371, 0.6808], ["O", "8f", 0.0918, 0.3583, 0.5246], ["O", "8f", 0.1545, 0.1144, 0.0561], ["O", "8f", 0.185, 0.1222, 0.217], ["O", "8f", 0.1936, 0.4884, 0.1249], ["O", "8f", 0.198, 0.2302, 0.6321], ["F", "8f", 0.1291, 0.4183, 0.3139], ["F", "8f", 0.1342, 0.1629, 0.8199]], "relaxed_in": "r²SCAN+U (U = 2.5 eV on Fe)", "starting_structure": "a calculated one from the Materials Project"}, "values": {"sites": {"K1": {"Vzz_1e21_V_per_m2": -1.62, "asymmetry": 0.56, "Vzz_axis": "at 16° to its shortest bond (to O)", "isotope": "39K", "quadrupole_coupling_size_MHz": 2.36, "highest_NQR_line_MHz": 1.24}, "K2": {"Vzz_1e21_V_per_m2": 2.26, "asymmetry": 0.61, "Vzz_axis": "at 85° to its shortest bond (to F)", "isotope": "39K", "quadrupole_coupling_size_MHz": 3.29, "highest_NQR_line_MHz": 1.74}, "Fe1": {"Vzz_1e21_V_per_m2": 17.2, "asymmetry": 0.02}, "Fe2": {"Vzz_1e21_V_per_m2": 20.4, "asymmetry": 0.13}, "Fe3": {"Vzz_1e21_V_per_m2": 14.0, "asymmetry": 0.46}, "S1": {"Vzz_1e21_V_per_m2": -1.95, "asymmetry": 0.4, "isotope": "33S", "quadrupole_coupling_size_MHz": 3.27, "highest_NQR_line_MHz": 1.68}, "S2": {"Vzz_1e21_V_per_m2": -2.41, "asymmetry": 0.84, "isotope": "33S", "quadrupole_coupling_size_MHz": 4.05, "highest_NQR_line_MHz": 2.25}, "O1": {"Vzz_1e21_V_per_m2": 14.2, "asymmetry": 0.22, "isotope": "17O", "quadrupole_coupling_size_MHz": 8.81, "highest_NQR_line_MHz": 2.62}, "O2": {"Vzz_1e21_V_per_m2": 14.1, "asymmetry": 0.21, "isotope": "17O", "quadrupole_coupling_size_MHz": 8.74, "highest_NQR_line_MHz": 2.6}, "O3": {"Vzz_1e21_V_per_m2": 13.8, "asymmetry": 0.34, "isotope": "17O", "quadrupole_coupling_size_MHz": 8.56, "highest_NQR_line_MHz": 2.51}, "O4": {"Vzz_1e21_V_per_m2": 12.9, "asymmetry": 0.03, "isotope": "17O", "quadrupole_coupling_size_MHz": 7.98, "highest_NQR_line_MHz": 2.4}, "O5": {"Vzz_1e21_V_per_m2": 13.3, "asymmetry": 0.05, "isotope": "17O", "quadrupole_coupling_size_MHz": 8.24, "highest_NQR_line_MHz": 2.47}, "O6": {"Vzz_1e21_V_per_m2": 13.3, "asymmetry": 0.37, "isotope": "17O", "quadrupole_coupling_size_MHz": 8.23, "highest_NQR_line_MHz": 2.41}, "O7": {"Vzz_1e21_V_per_m2": 13.8, "asymmetry": 0.25, "isotope": "17O", "quadrupole_coupling_size_MHz": 8.51, "highest_NQR_line_MHz": 2.52}, "O8": {"Vzz_1e21_V_per_m2": 13.8, "asymmetry": 0.25, "isotope": "17O", "quadrupole_coupling_size_MHz": 8.54, "highest_NQR_line_MHz": 2.53}, "F1": {"Vzz_1e21_V_per_m2": 5.91, "asymmetry": 0.66}, "F2": {"Vzz_1e21_V_per_m2": 5.3, "asymmetry": 0.57}}}, "ground_state": {"method": "r²SCAN+U", "program": "dft", "energy_above_hull_meV_per_atom": 0, "magnetic_order": "antiferromagnetic"}, "notes_on_the_results": {"notes": ["Where the asymmetry is near 1, Vzz's sign and axis say little.", "The remaining notes are on the crystal's structure and ground state.", "The electrons with a U may settle in several states, and this is the lowest that a search found in this cell."]}, "run_times": {"this_property": ["r²SCAN+U single point with electric field gradients (128 atoms, 24 k-points, spin-polarised): 5.6 min on 32 vCPUs (AMD EPYC)."]}}